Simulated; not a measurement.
{"formula": "Rb2C6O4Br2·2H2O", "space_group": "P2_1/c", "property": "spin–orbit splittings at the band edges", "method": {"name": "r²SCAN with spin–orbit coupling", "program": "dft", "known_error": "In our tests on 11 semiconductors with no atom heavier than tellurium, r²SCAN's split-off energies were typically 5% under the measured ones (in Carrier and Wei, arXiv:cond-mat/0403409), while its gaps are usually too narrow, and its spin splittings have had only one test against measurement (Sakano et al., arXiv:1205.3005)."}, "notes": ["The bands, and so the gap, were made self-consistent with spin–orbit coupling, with no atom moved.", "The crystal has an inversion, which with time reversal keeps every level twofold, so no band's spins are split.", "Coordinates of k are in the reciprocal axes of the conventional cell.", "The remaining notes are on the crystal's structure and ground state.", "The gap in r²SCAN+rVV10 is typically 20 to 30% too narrow, by our tests."], "caution": "The crystal's structure or ground state is in some doubt; see the notes after the results.", "structure": {"cell": {"a": 3.899, "b": 9.417, "c": 15.184, "beta": 100.51}, "sites": [["Rb", "4e", 0.1274, 0.1624, 0.2989], ["H", "4e", 0.4936, 0.0715, 0.7547], ["H", "4e", 0.4042, 0.1436, 0.6615], ["C", "4e", 0.3748, 0.643, 0.4956], ["C", "4e", 0.3737, 0.5667, 0.5744], ["C", "4e", 0.4899, 0.5877, 0.4202], ["O", "4e", 0.2721, 0.6147, 0.6423], ["O", "4e", 0.344, 0.0629, 0.6954], ["O", "4e", 0.4904, 0.6524, 0.3487], ["Br", "4e", 0.2231, 0.6649, 0.9915]], "relaxed_in": "r²SCAN+rVV10", "starting_structure": "a measured one from the Crystallography Open Database"}, "values": {"r²SCAN_gap_without_the_coupling_eV": 1.55, "r²SCAN_gap_with_the_coupling_eV": 1.55, "valence_top_at": "near k = (0.21, 0.5, −0.29)", "conduction_bottom_at": "Γ", "valence_spin_splitting_meV": 0, "valence_spin_splitting_coefficient_α_eV_Å": 0, "conduction_spin_splitting_meV": 0, "conduction_spin_splitting_coefficient_α_eV_Å": 0}, "ground_state": {"method": "r²SCAN+rVV10", "program": "dft", "energy_above_hull_meV_per_atom": 250, "magnetic_order": "none"}, "notes_on_the_results": {"notes": ["Without the coupling, neither edge is a threefold level that lies clear of the other bands, so no split-off energy is given.", "The remaining notes are on the crystal's structure and ground state.", "Its volume ends 5% smaller than in the measured structure from which it began."]}, "run_times": {"this_property": ["r²SCAN single point (40 atoms, 20 k-points): 19 s on 4 vCPUs (AMD EPYC).", "r²SCAN single point (40 atoms, 72 k-points): 15 s on 16 vCPUs (AMD EPYC).", "r²SCAN single point with band energies, 2 runs (40 atoms, 20 k-points): 13 s (bands at 30 k-points) and 18 s (bands at 53 k-points) on 16 vCPUs (AMD EPYC).", "r²SCAN+SOC single point with band energies (40 atoms, 20 k-points, with a search for the band edges over many further k-points): 34 s on 16 vCPUs (AMD EPYC).", "Together these used 23 vCPU-minutes."]}}